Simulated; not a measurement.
{"formula": "PbPtBr6", "space_group": "C2/c", "property": "spin–orbit splittings at the band edges", "method": {"name": "r²SCAN with spin–orbit coupling", "program": "dft", "known_error": "In our tests on 11 semiconductors with no atom heavier than tellurium, r²SCAN's split-off energies were typically 5% under the measured ones (in Carrier and Wei, arXiv:cond-mat/0403409), while its gaps are usually too narrow, and its spin splittings have had only one test against measurement (Sakano et al., arXiv:1205.3005)."}, "notes": ["The bands, and so the gap, were made self-consistent with spin–orbit coupling, with no atom moved.", "The crystal has an inversion, which with time reversal keeps every level twofold, so no band's spins are split.", "Coordinates of k are in the reciprocal axes of the conventional cell.", "The remaining notes are on the crystal's structure and ground state.", "In our tests on compounds of Rh, Ir, Pd, Pt or Au with oxygen or a halogen, the gap in r²SCAN+rVV10 was typically 30 to 50% narrower than HSE06's, which may itself be too wide.", "With spin–orbit coupling a gap in r²SCAN+rVV10 is usually too narrow, so it needn't be nearer the real one than the gap without."], "caution": "The crystal's structure or ground state is in some doubt; see the notes after the results.", "values": {"r²SCAN_gap_without_the_coupling_eV": 1.76, "r²SCAN_gap_with_the_coupling_eV": 1.63, "valence_top_at": "near k = (0.23, 0.73, 0.27)", "conduction_bottom_at": "Γ", "valence_spin_splitting_meV": 0, "valence_spin_splitting_coefficient_α_eV_Å": 0, "conduction_spin_splitting_meV": 0, "conduction_spin_splitting_coefficient_α_eV_Å": 0}, "structure": {"cell": {"a": 9.755, "b": 9.162, "c": 10.608, "beta": 88.06}, "sites": [["Pb", "4e", 0, 0.0713, 0.25], ["Pt", "4c", 0.25, 0.25, 0], ["Br", "8f", 0.0109, 0.3162, 0.0642], ["Br", "8f", 0.1988, 0.2798, 0.7738], ["Br", "8f", 0.1866, 0.0115, 0.4974]], "relaxed_in": "r²SCAN+rVV10", "starting_structure": "a calculated one from the Alexandria database"}, "ground_state": {"method": "r²SCAN+rVV10", "program": "dft", "energy_above_hull_meV_per_atom": 7, "magnetic_order": "none"}, "notes_on_the_results": {"notes": ["Without the coupling, neither edge is a threefold level that lies clear of the other bands, so no split-off energy is given.", "The remaining notes are on the crystal's structure and ground state.", "The crystal's relaxation moved far from the starting structure.", "The crystal lies 7 meV per atom above another structure of this formula, one from our own calculations in space group P4_2/m."]}, "run_times": {"this_property": ["r²SCAN single point, 2 runs (16 atoms): 7 s (24 k-points) and 13 s (96 k-points) on 4 vCPUs (AMD EPYC 9R45).", "r²SCAN single point with band energies, 3 runs (16 atoms, 24 k-points): from 8 s (bands at 25 k-points) to 38 s (bands at 55 k-points) on 4 vCPUs, summing to 59 s.", "r²SCAN+SOC single point with band energies (16 atoms, 24 k-points, with a search for the band edges over many further k-points): 14 s on 16 vCPUs (Intel Xeon).", "Together these used 9.0 vCPU-minutes."]}}